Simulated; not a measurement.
{"formula": "Ag2HgTcF8", "space_group": "P2/m", "property": "band gap", "method": {"name": "HSE06, without phonons or spin–orbit coupling", "program": "dft", "known_error": "In our one test on a magnet of a 4d or 5d metal HSE06's gap was about 2 eV wider than the measured one, and in 44 magnetic insulators of 3d metals it missed by 0.7 eV on average."}, "notes": ["Whether the gap is direct is judged in the zone of the magnetic cell, which is twice as large as the crystal's primitive cell and folds its bands.", "Excitations within a partly filled d shell can absorb light far below this gap.", "Spin–orbit coupling, which is left out, may change this gap.", "The remaining notes are on the crystal's structure and ground state.", "r²SCAN can choose the wrong magnetic order, or give one to a crystal that really has none."], "structure": {"cell": {"a": 4.881, "b": 7.409, "c": 5.27, "beta": 93.38}, "sites": [["Ag", "2i", 0, 0.2572, 0], ["Hg", "1g", 0.5, 0, 0.5], ["Tc", "1h", 0.5, 0.5, 0.5], ["F", "2m", 0.171, 0, 0.2454], ["F", "2n", 0.1677, 0.5, 0.2791], ["F", "4o", 0.3631, 0.3064, 0.7092]], "relaxed_in": "r²SCAN", "starting_structure": "a calculated one from the Alexandria database"}, "values": {"band_gap_eV": 2.84, "gap_type": "indirect", "least_direct_gap_eV": 2.88, "band_gap_with_spin_orbit_eV": null}, "ground_state": {"method": "r²SCAN", "program": "dft", "energy_above_hull_meV_per_atom": 15, "band_gap_eV": 1.32, "band_gap_with_spin_orbit_eV": 1.29, "magnetic_order": "antiferromagnetic"}, "notes_on_the_results": {"notes": ["HSE06 with spin–orbit coupling isn't set up here for magnets. The change that the coupling makes in r²SCAN would leave a gap of 2.82 eV, but what it does to this partly filled shell there needn't hold in HSE06."]}, "run_times": {"this_property": ["HSE06 single point with band energies (24 atoms, 24 k-points, bands at 4 k-points, spin-polarised): 2.3 min on 16 vCPUs (Intel Xeon)."]}}